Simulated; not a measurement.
{"formula": "Na2CuP", "space_group": "Cmcm", "property": "refractive index and optical absorption", "method": {"name": "r²SCAN by independent particles, moved to HSE06's gap, without excitons, local fields, phonons or spin–orbit coupling", "program": "dft", "known_error": "In our tests on 54 crystals with direct gaps over 1.2 eV, it missed the refractive index measured below the gap by 3% on average, while Abbe numbers were about a quarter too high, and absorption near the edge was often only half the measured."}, "notes": ["The onsets share the error of HSE06's gap. In our tests on 80 compounds of Cu or Ag, HSE06 missed the measured gap by 0.35 eV on average, and was usually too narrow.", "Coordinates of k are in the reciprocal axes of the conventional cell."], "structure": {"cell": {"a": 8.632, "b": 6.928, "c": 5.186}, "sites": [["Na", "8g", 0.1728, 0.3573, 0.25], ["Cu", "4a", 0, 0, 0], ["P", "4c", 0, 0.7398, 0.25]], "relaxed_in": "r²SCAN", "starting_structure": "a measured one from the Crystallography Open Database"}, "values": {"refractive_index_at_long_wavelengths": 2.86, "electronic_permittivity": 8.31, "refractive_index_at_589_nm": 3.1, "refractive_index_at_589_nm_by_polarisation": {"along a": 2.71, "along b": 3.73, "along c": 2.85}, "birefringence_at_long_wavelengths": 0.853, "birefringence_at_589_nm": 1.018, "abbe_number": null, "onset_of_direct_absorption_at_1_per_μm_eV": 1.7, "onset_above_band_gap_eV": 0.38, "onset_of_direct_absorption_at_10_per_μm_eV": 1.81, "direct_absorption_at_589_nm_per_μm": 35, "efficiency_of_an_ideal_solar_cell_0.5_μm_thick_by_direct_absorption_percent": 23.4}, "ground_state": {"method": "r²SCAN", "program": "dft", "energy_above_hull_meV_per_atom": 0, "magnetic_order": "none"}, "notes_on_the_results": {"notes": ["Every transition is moved up by 0.48 eV, which makes the least direct gap 1.49 eV, as in HSE06. The band gap in HSE06 is 1.32 eV, and without phonons nothing is absorbed between the two.", "The transition across r²SCAN's least direct gap, at the zone-boundary point k = (1, 0, 0), is weak: its Kane energy 2|p|²/m is 0.54 eV, as a mean over polarisations (1.6 along a, 0.00 along b and 0.00 along c). The first transition at that point whose mean Kane energy is 1 eV or more lies 0.28 eV higher.", "Some polarisation reaches 1 per μm at 1.52 eV, and at 1.99 eV all of them do, a spread of 0.47 eV. By axis, it is first reached at 1.52 eV along a, 1.99 eV along b and 1.73 eV along c.", "Up to 8 eV, the mean ε₂, smoothed, has peaks of 12 at 2.0 eV, 11 at 3.8 eV and 6.0 at 5.8 eV.", "Light of 589 nm lies above the direct gap, so the index there is the real part of a complex one, which we haven't tested and which can change fast with the wavelength. The mean index doesn't rise from 656 nm to 486, where it is 4.11 and 2.56, so it has no Abbe number.", "The mean indices, the absorption, its onsets and the efficiency are from n and k averaged over the three principal polarisations, whose permittivities are the eigenvalues of the complex tensor. The electronic permittivity is the mean of those eigenvalues in the static limit, and so needn't be the mean index squared. At 589 nm the three polarisations have indices of 2.71, 2.85 and 3.73, and coefficients 4πk/λ of 5.0, 91 and 8.2 per μm. Where the polarisations differ much, a real film or powder can be far from their mean, depending on its grains' size and orientation. Strong transitions at lower photon energies push at least one polarisation's ε₁ near or below zero there. Local fields and those transitions' lifetimes would move and weaken that resonance, so the values at this wavelength are only rough.", "Sunlight (AM1.5G) offers 35.5 mA/cm² above the band gap of 1.32 eV, of which a film 500 nm thick on a mirror, with no reflection at its front, absorbs 25.2 by direct transitions. With only the radiative loss of a perfect absorber with that gap, a film's efficiency would be 23.4%.", "The remaining notes are on the crystal's structure and ground state.", "At its size, the gap in r²SCAN is typically 20 to 40% too narrow, by our tests, and can be under half the real one."]}, "run_times": {"this_property": ["HSE06 single point with band energies (8 atoms, 128 k-points, bands at 3 k-points): 23 s on 16 vCPUs (AMD EPYC).", "r²SCAN single point with independent-particle optics, 2 runs (8 atoms, 200 k-points): 14 s (1 k-point for the optics, 12 empty bands) and 4.0 min (31 empty bands) on 4 vCPUs (AMD EPYC).", "Together these used 23 vCPU-minutes."]}}